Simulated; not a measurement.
{"formula": "BaSeO4", "space_group": "Pnma", "property": "refractive index and optical absorption", "method": {"name": "r²SCAN by independent particles, moved to HSE06's gap, without excitons, local fields, phonons or spin–orbit coupling", "program": "dft", "known_error": "In our tests on 54 crystals with direct gaps over 1.2 eV, it missed the refractive index measured below the gap by 3% on average, while Abbe numbers were about a quarter too high, and absorption near the edge was often only half the measured."}, "notes": ["The onsets share the error of HSE06's gap. In our tests on 19 crystals other than halides to which it gave over 6 eV, HSE06 missed the measured gap, mostly an edge of absorption, by 0.65 eV on average, and was usually too narrow.", "The remaining notes are on the crystal's structure and ground state.", "The gap in r²SCAN is typically 20 to 30% too narrow, by our tests."], "values": {"refractive_index_at_long_wavelengths": 1.73, "electronic_permittivity": 3.01, "refractive_index_at_589_nm": 1.75, "refractive_index_at_589_nm_by_polarisation": {"along a": 1.77, "along b": 1.74, "along c": 1.75}, "birefringence_at_long_wavelengths": 0.034, "birefringence_at_589_nm": 0.035, "abbe_number": 58, "onset_of_direct_absorption_at_1_per_μm_eV": 6.74, "onset_above_band_gap_eV": 0.58, "onset_of_direct_absorption_at_10_per_μm_eV": 7.09, "direct_absorption_at_589_nm_per_μm": 0, "efficiency_of_an_ideal_solar_cell_0.5_μm_thick_by_direct_absorption_percent": 0.0}, "structure": {"cell": {"a": 9.044, "b": 5.694, "c": 7.381}, "sites": [["Ba", "4c", 0.1819, 0.25, 0.1584], ["Se", "4c", 0.065, 0.25, 0.6846], ["O", "4c", 0.2025, 0.25, 0.539], ["O", "4c", 0.402, 0.25, 0.9114], ["O", "8d", 0.0807, 0.0159, 0.8158]], "relaxed_in": "r²SCAN", "starting_structure": "a measured one from the Crystallography Open Database"}, "ground_state": {"method": "r²SCAN", "program": "dft", "energy_above_hull_meV_per_atom": 0, "magnetic_order": "none"}, "notes_on_the_results": {"notes": ["Every transition is moved up by 1.28 eV, which makes the least direct gap 6.20 eV, as in HSE06. The band gap in HSE06 is 6.16 eV, and without phonons nothing is absorbed between the two.", "The transition across r²SCAN's least direct gap, at Γ, is weak: its Kane energy 2|p|²/m is 0.08 eV, as a mean over polarisations (0.00 along a, 0.25 along b and 0.00 along c). That is summed over the 2 transitions within about 0.03 eV of the lowest. The first transition at that point whose mean Kane energy is 1 eV or more lies 0.59 eV higher.", "Direct absorption that is under 1 per μm, but can still matter in a thick piece, begins at the least direct gap of 6.20 eV.", "Some polarisation reaches 1 per μm at 6.62 eV, and at 6.84 eV all of them do, a spread of 0.23 eV. By axis, it is first reached at 6.84 eV along a, 6.62 eV along b and 6.78 eV along c.", "Up to 13 eV, the mean ε₂, smoothed, has peaks of 3.9 at 8.9 eV and 5.2 at 12.1 eV."]}, "run_times": {"this_property": ["HSE06 single point with band energies (24 atoms, 18 k-points, bands at 3 k-points): 65 s on 16 vCPUs (AMD EPYC).", "r²SCAN single point with independent-particle optics, 2 runs (24 atoms, 54 k-points): 17 s (1 k-point for the optics, 69 empty bands) and 29 min (99 empty bands) on 4 vCPUs (AMD EPYC).", "Together these used 2.3 vCPU-hours."]}}